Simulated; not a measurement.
{"property": "formation energy and charge levels of a defect in a 2D semiconductor or insulator", "host": "monolayer GaS (GaSe type)", "formula": "GaS", "defect": "an adatom of Se", "symbol": "Se_ad", "series": ["Adatoms on monolayer GaS, with what is put in changing", "Monolayers with Se as an adatom, with the host changing"], "method": "Plane-wave PAW DFT in our DFT code, on a free-standing monolayer that repeats only in its plane, with no symmetry and no vibrations. r²SCAN+rVV10 made 84 rough relaxations in a cell of 48 sites at one k-point, from different sites, remade bonds, random moves and net spins, and from the lowest neutral shapes among 120 relaxations in a learned potential. The search had no starts from the learned potential PET-MAD. In 3,051 other cases its starts gave a neutral form over 0.1 eV (4% of a typical gap) below the other first starts' in 1.0%, and such a form of another defect in 2.4%. That test covered only neutral states. r²SCAN+rVV10 relaxed the lowest few at each charge in the main cell of 144 sites at Γ, and HSE06, which has no dispersion here, relaxed the lowest few of those, and each charge's shape at the next. r²SCAN+rVV10 also tried HSE06's lowest. rev-vdW-DF2 relaxed only r²SCAN+rVV10's lowest, or failing that HSE06's. Each of these three functionals has its own lattice, which is held. Forces were brought under 0.025 eV/Å. The charges from −2 to +2 were tried. The screened hybrid is a single point on HSE06's structure. It is r²SCAN with a share of exact exchange that follows the sheet's calculated screening, from 15% at short range to 100% at long range. Spin–orbit coupling is only in the values that name it, which are single points with any moment along the normal. Each listed charge's lowest state in the main cell was tested by our DFT code's search for lower electronic states. A charged cell is corrected to a lone defect by our own form of the dielectric-slab correction (after Komsa and others, Phys. Rev. X 4, 031044), with r²SCAN+rVV10's static polarisabilities and the far atoms' potentials.", "lab_check_and_known_error": "This kind missed its lab check for levels, sites and ionisation energies, and passed it for the type of doping. The levels were measured by tunnelling in Mo and W dichalcogenides on substrates, while these sheets are free, and are themselves uncertain by 0.1 to 0.35 eV. With spin–orbit shifts added, HSE06's one-electron levels missed 21 measured depths by 0.30 eV on average (14% of the gap, against a mark of 10%), mostly by being shallower, and ordered 87% of clearly different pairs rightly. Its charge transition levels missed 12 by 0.29 eV (15%), the screened hybrid's by 0.27 (14%), and both ordered only 55% rightly. HSE06 had the measured type of doping in 24 of 26 cases, and the site, shape or spin in 10 of 14, some of them measured on thicker crystals, and two hosts' ionisation energies missed by 3% on average. Before doubtful measurements were set aside those were 25 of 29, 10 of 15 and, for three hosts, 6%. No formation energy was checked against a measurement. In r²SCAN+rVV10, and mostly in Mo and W dichalcogenides, a cell about twice as large moved formation energies and levels by 0.02 eV on average (under 1% of the mean energy or gap), though a shallow carrier's can move by 0.2. In that functional VASP repeated 49 formation energies to 0.02 eV on average (0.7% of their mean size), and 99 levels to under 0.01 eV (0.3% of the gap). In 59 cases from across this kind, a search with three times the starts found an HSE06 state that was over 0.1 eV lower (4% of a typical gap) at 10 of 195 charges, by up to 0.85 eV, though at none in a Mo or W dichalcogenide.", "definitions": "A defect counts as named while its guests stay near their sites and no other atom leaves its own by most of a bond. Other defects of the same atoms, such as swaps, weren't searched in full. Charge transition levels are thermodynamic, between the lowest shapes and spins found at each charge, and include the weakly screened energy of charging a sheet in vacuum. Of the band gaps, only the screened hybrid's and G₀W₀'s have that energy too, so a level just beyond another method's edge (a negative depth) can be inside a free sheet's gap. The screened hybrid's depths can be a few tenths of an eV too large, as its gap is mostly wider than G₀W₀'s and lacks spin–orbit coupling. A substrate or a dielectric would narrow the gap, and make donors and acceptors shallower. A carrier spreads over the cell if its mean weight on the outer half of the atoms is over 60% of that on all. A charge that is only such a carrier isn't counted, and a method that doesn't hold a charge has no value for its levels. A defect that is positive at mid-gap acts as a donor, and one that is negative as an acceptor, while a neutral one may still be a deep trap. There two charges are given where a level lies within 0.1 eV, and a neutral defect's spread carrier counts as given up. The screening length is 2π times the in-plane polarisability. One-electron levels are Kohn–Sham eigenvalues above that method's valence band, aligned by the far atoms with no charge correction. They're among the ten bands on either side of the last filled one, less those that spread over the cell. Without spin or spin–orbit coupling each holds two electrons. HSE06's solid reservoirs have r²SCAN+rVV10's cells, which are scaled to its own minimum unless they hold layers, chains or molecules. In a limit that is rich in one of the host's elements, the monolayer sets the other's, and no further compound is considered. A method in which the monolayer is unstable against its elements has no such limits. Heights count from the bent sheet, and nearest atoms are in Å from the defect's middle, with z along the normal. Moments are Hirshfeld's. A small v is a vacancy.", "notes": ["In HSE06 and r²SCAN+rVV10 neutral Se_ad is metastable, since the same atoms are lower as another defect, which is described at the end. No barrier between them was calculated, and no other neutral value is of that form.", "In HSE06 the level to the charge +2 lies well inside the valence band, and isn't listed.", "In HSE06 the level to the charge -2 lies well inside the conduction band, and isn't listed."], "host_values": {"lattice_constants_Å": {"HSE06": [3.598], "r²SCAN+rVV10": [3.577], "rev-vdW-DF2": [3.61]}, "bonds_in_HSE06_Å": {"Ga–S": [2.33], "Ga–Ga": [2.46]}, "band_gap_eV": {"HSE06": 3.24, "screened hybrid": 4.29, "r²SCAN+rVV10": 2.81, "rev-vdW-DF2": 2.43, "r²SCAN+rVV10 with spin–orbit coupling": 2.8, "G₀W₀ from r²SCAN, on HSE06's structure": 4.25}, "valence_band_from_the_vacuum_eV": {"HSE06": -6.78, "screened hybrid": -7.34, "r²SCAN+rVV10": -6.49, "rev-vdW-DF2": -6.45, "r²SCAN+rVV10 with spin–orbit coupling": -6.49}, "static_screening_length_in_r²SCAN+rVV10_Å": 32.8, "carriers_trapped_by_the_perfect_sheet": {"about": "In the same cells and methods, the sheet with no defect was searched for a pair of holes or of electrons that traps itself, from joined atoms and broken bonds, and in HSE06 for a single carrier, from a few distortions. A positive depth means that they are lower trapped than in the band, and a negative one that the state is metastable. No barrier to trapping was calculated, and none of this was checked against a measurement.", "states": [{"carriers": "two electrons", "structure_in_HSE06": "Of the host's atoms, these have drawn together: Ga–Ga from 4.36 to 2.71 Å. Of the host's atoms, these have drawn apart: Ga–S from 2.33 to 3.26 Å and Ga–S from 2.33 to 3.27 Å.", "transition": "(0/-2)", "below_the_conduction_band_eV": {"HSE06": -0.64, "screened hybrid": -0.13, "r²SCAN+rVV10": -0.77}}, {"carriers": "a hole", "structure_in_HSE06": "No bond is made or broken. The largest moment is 0.12 μB, on Ga.", "transition": "(+1/0)", "above_the_valence_band_eV": {"HSE06": -0.27, "screened hybrid": 0.25}}, {"carriers": "two holes", "structure_in_HSE06": "Of the host's atoms, these have drawn apart: Ga–Ga from 2.46 to 4.32 Å.", "transition": "(+2/0)", "above_the_valence_band_eV": {"HSE06": -0.43, "screened hybrid": 0.01, "r²SCAN+rVV10": -0.83}}]}, "formation_energy_eV_per_formula_unit": {"HSE06": -1.55, "r²SCAN+rVV10": -1.46, "rev-vdW-DF2": -1.28}}, "formation_energy_when_neutral_eV": {"caution": "Some of these results are doubtful; see the notes after them.", "from solid Se (P3_121)": {"HSE06": 1.55, "r²SCAN+rVV10": 1.59, "rev-vdW-DF2": 1.53}, "notes_on_the_results": {"caution": ["At the charge 0 the same atoms were 1.2 eV lower as another defect, in HSE06, which isn't counted."]}}, "energy_released_as_the_free_neutral_atom_joins_the_sheet_eV": {"HSE06": 0.82, "r²SCAN+rVV10": 1.11, "rev-vdW-DF2": 1.29}, "charge_with_the_Fermi_level_at_mid_gap": {"HSE06": "0", "screened hybrid": "0", "r²SCAN+rVV10": "0", "rev-vdW-DF2": "0"}, "charges_stable_within_the_gap": {"HSE06": [1, 0, -1], "screened hybrid": [1, 0, -1]}, "charge_transition_levels": [{"transition": "(+1/0)", "caution": "Some of these results are doubtful; see the notes after them.", "from_the_vacuum_eV": {"HSE06": -6.39, "screened hybrid": -6.45, "r²SCAN+rVV10": -6.43, "rev-vdW-DF2": -6.45, "r²SCAN+rVV10 with spin–orbit coupling": -6.42}, "above_the_valence_band_eV": {"HSE06": 0.38, "screened hybrid": 0.88, "r²SCAN+rVV10": 0.06, "rev-vdW-DF2": 0.0, "r²SCAN+rVV10 with spin–orbit coupling": 0.07}, "below_the_conduction_band_eV": {"HSE06": 2.85, "screened hybrid": 3.41, "r²SCAN+rVV10": 2.74, "rev-vdW-DF2": 2.43, "r²SCAN+rVV10 with spin–orbit coupling": 2.73}, "notes_on_the_results": {"caution": ["At the charge 0 the same atoms were 1.2 eV lower as another defect, in HSE06, which isn't counted."]}}, {"transition": "(0/-1)", "caution": "Some of these results are doubtful; see the notes after them.", "from_the_vacuum_eV": {"HSE06": -3.78, "screened hybrid": -3.79, "r²SCAN+rVV10": -3.65, "rev-vdW-DF2": -3.89, "r²SCAN+rVV10 with spin–orbit coupling": -3.66}, "above_the_valence_band_eV": {"HSE06": 2.99, "screened hybrid": 3.55, "r²SCAN+rVV10": 2.84, "rev-vdW-DF2": 2.56, "r²SCAN+rVV10 with spin–orbit coupling": 2.83}, "below_the_conduction_band_eV": {"HSE06": 0.25, "screened hybrid": 0.74, "r²SCAN+rVV10": -0.03, "rev-vdW-DF2": -0.13, "r²SCAN+rVV10 with spin–orbit coupling": -0.03}, "notes_on_the_results": {"caution": ["At the charge 0 the same atoms were 1.2 eV lower as another defect, in HSE06, which isn't counted."]}}], "agreement_of_the_methods": "HSE06, r²SCAN+rVV10 and rev-vdW-DF2 agree on the sign of the formation energy from the elements, and span 0.06 eV, or 4% of the largest. HSE06, screened hybrid, r²SCAN+rVV10 and rev-vdW-DF2 agree on its charge at mid-gap. From the vacuum, the 4 functionals' (+1/0) levels span 0.06 eV, or 2% of HSE06's gap. From the vacuum, the 4 functionals' (0/-1) levels span 0.24 eV, or 7% of HSE06's gap.", "states": [{"charge": 1, "method": "HSE06", "net_spin_μB": 1, "structure": "One Se lies 1.99 Å beyond the sheet's outer plane of atoms, in line with a site of S along the normal, with 1 S at 2.17 Å.", "largest_moments_μB": ["Se 0.82", "S 0.07"], "Bader_charges_e": ["Se +0.26"], "one_electron_levels_in_the_gap_eV": {"HSE06": ["2.66: up, empty, 43% on Ga, 33% on S, 24% on Se", "0.72: down, empty, 76% on Se, 14% on S, 9% on Ga", "2.77: down, empty, 49% on Ga, 33% on S, 18% on Se"], "r²SCAN+rVV10 with spin–orbit coupling": ["0.14: empty", "2.20: empty", "2.32: empty"]}, "charge_correction_eV": 0.84, "nearest_atoms": ["Se 0.00 0.00 4.25", "S 0.00 0.08 2.08", "Ga 0.00 -2.23 1.15", "Ga -1.98 1.17 1.16", "Ga 1.98 1.17 1.16"]}, {"charge": 0, "method": "HSE06", "net_spin_μB": 0, "structure": "One Se lies 2.05 Å beyond the sheet's outer plane of atoms, in line with a site of S along the normal, with 1 S at 2.15 Å.", "Bader_charges_e": ["Se -0.18"], "one_electron_levels_in_the_gap_eV": {"HSE06": ["0.92 (×2): filled, 77% on Se, 13% on S, 9% on Ga", "3.13: empty, 60% on Ga, 36% on S"], "r²SCAN+rVV10 with spin–orbit coupling": ["0.82 (×2): filled", "1.01 (×2): filled", "2.68 (×2): empty"]}, "nearest_atoms": ["Se 0.00 0.00 4.35", "S 0.00 0.00 2.20", "Ga 0.00 -2.17 1.22", "Ga 1.87 1.08 1.22", "Ga -1.88 1.08 1.22"], "next_states_found": [{"higher_by_eV": {"HSE06": 1.0}, "net_spin_μB": 2, "structure": "One Ga lies 1.77 Å outwards from a site of Ga, with 3 S at 2.32 Å and 1 Se at 2.34 Å. From it, that site's other neighbours are 1 Ga at 4.28 Å. One Se lies 3.02 Å beyond the sheet's outer plane of atoms, leaning from its nearest atom, with 1 Ga at 2.34 Å."}]}, {"charge": -1, "method": "HSE06", "net_spin_μB": 1, "structure": "One Ga lies 1.69 Å outwards from a site of Ga, with 3 S at 2.32 Å and 1 Se at 2.36 Å. From it, that site's other neighbours are 1 Ga at 3.73 Å. One Se lies 2.96 Å beyond the sheet's outer plane of atoms, leaning from its nearest atom, with 1 Ga at 2.36 Å.", "largest_moments_μB": ["Se 0.92"], "Bader_charges_e": ["Ga +1.30", "Se -0.42"], "one_electron_levels_in_the_gap_eV": {"HSE06": ["0.04: up, filled, 61% on S, 36% on Ga", "0.10: up, filled, 63% on S, 35% on Ga", "0.14: up, filled, 51% on S, 29% on Ga, 21% on Se", "0.86: up, filled, 51% on S, 49% on Ga", "0.06 (×3): down, filled, 61% on S, 34% on Ga", "0.33: down, filled, 74% on Se, 15% on S, 11% on Ga", "0.86: down, filled, 50% on S, 49% on Ga", "1.99: down, empty, 84% on Se, 8% on Ga, 7% on S"], "r²SCAN+rVV10 with spin–orbit coupling": ["0.04 (×3): filled", "0.06 (×2): filled", "0.10: filled", "0.25: filled", "0.49: filled", "0.87 (×2): filled", "1.40: empty"]}, "charge_correction_eV": 0.85, "nearest_atoms": ["Ga -0.09 0.05 2.97", "Se 0.19 -0.11 5.31", "Ga -0.11 0.06 -0.76", "S 1.87 -1.08 2.46", "S -2.06 -1.05 2.48", "S -0.12 2.32 2.48", "Ga 1.68 3.14 1.23", "Ga -1.88 -3.02 1.23", "Ga -1.89 3.14 1.21", "Ga -3.67 0.07 1.21", "Ga 1.68 -3.04 1.22", "Ga 3.48 0.07 1.22"], "next_states_found": [{"higher_by_eV": {"HSE06": 0.42}, "net_spin_μB": 1, "structure": "One Se lies 2.32 Å beyond the sheet's outer plane of atoms, leaning from its nearest atom, with 1 S at 2.19 Å."}, {"higher_by_eV": {"HSE06": 0.5}, "net_spin_μB": 1, "structure": "One S lies 0.64 Å outwards and 0.96 Å sideways from a site of S, with 1 Se at 2.17 Å and 2 Ga at 2.37 Å. From it, that site's other neighbours are 1 Ga at 3.32 Å. One Se lies 1.50 Å outwards and 1.03 Å sideways from a site of S, with 1 S at 2.17 Å and 1 Ga at 2.52 Å. The sheet bends by 0.2 Å across the cell."}]}], "lowest_neutral_shapes_of_the_search": [{"method": "r²SCAN+rVV10, roughly, in the small cell", "above_the_lowest_eV": 0.0, "net_spin_μB": 0, "structure": "One Se lies 2.03 Å beyond the sheet's outer plane of atoms, in line with a site of S along the normal, with 1 S at 2.14 Å."}, {"method": "r²SCAN+rVV10, roughly, in the small cell", "above_the_lowest_eV": 0.5, "net_spin_μB": 0, "structure": "One S lies 0.37 Å outwards and 0.92 Å sideways from a site of S, with 1 Se at 2.17 Å and 2 Ga at 2.34 Å. From it, that site's other neighbours are 1 Ga at 3.35 Å. One Se lies 1.27 Å outwards and 1.03 Å sideways from a site of S, with 1 S at 2.17 Å and 1 Ga at 2.41 Å."}, {"method": "r²SCAN+rVV10, roughly, in the small cell", "above_the_lowest_eV": 0.58, "net_spin_μB": 0, "structure": "One S lies 1.21 Å outwards and 1.16 Å sideways from a site of S, with 1 Se at 2.16 Å and 1 Ga at 2.28 Å. From it, that site's other neighbours are 2 Ga at 3.75 Å. One Se lies 0.56 Å outwards and 0.89 Å sideways from a site of S, with 1 S at 2.16 Å and 2 Ga at 2.46 Å."}], "the_same_neutral_atoms_as_another_defect": {"lower_by_eV": {"HSE06": 1.21, "r²SCAN+rVV10": 1.16}, "method": "HSE06", "net_spin_μB": 0, "structure": "One S lies 0.07 Å from the sheet's middle plane, bridging two atoms, with 2 Ga at 2.19 Å. One Se lies 0.60 Å outwards and 0.20 Å sideways from a site of S, with 3 Ga at 2.44 and 2.50 (×2) Å. Of the host's atoms, these have drawn apart: Ga–Ga from 2.46 to 4.18 Å."}, "run_times": ["r²SCAN+rVV10 single point in our DFT code (48 atoms): 14 s on 4 vCPUs (AMD EPYC).", "r²SCAN+rVV10 rough relaxations of the search, up to eight in turn, in our DFT code, 16 runs (49 atoms): 51 to 1,437 s each on 4 vCPUs (AMD EPYC 9755).", "relaxations with a learned potential, and not DFT (49 atoms): 4 s on one shared H100.", "r²SCAN+rVV10 single point in our DFT code, 7 runs (144 to 145 atoms): 38 to 378 s each on 16 vCPUs (AMD EPYC, AMD EPYC 9755, Intel Xeon Platinum 8488C).", "r²SCAN+rVV10 relaxation in our DFT code, 12 runs (145 atoms): 136 to 597 s each on 16 vCPUs (AMD EPYC 9755).", "HSE06 single point in our DFT code (144 atoms): 14 s on one H200.", "HSE06 relaxation in our DFT code, 19 runs (145 atoms): 14 to 57 s each on one H100.", "r²SCAN+rVV10 search for a lower electronic state in our DFT code, 7 runs (145 atoms): 284 to 1,210 s each on 16 vCPUs (AMD EPYC 9755).", "HSE06 search for a lower electronic state in our DFT code, 7 runs (145 atoms): 39 to 63 s each on one H100.", "screened hybrid single point in our DFT code (144 atoms): 35 s on one H200.", "screened hybrid single point with a search for a lower electronic state in our DFT code, 5 runs (145 atoms): 50 to 210 s each on one H100.", "rev-vdW-DF2 single point in our DFT code (144 atoms): 43 s on 16 vCPUs (AMD EPYC).", "rev-vdW-DF2 relaxation with a search for a lower electronic state in our DFT code, 5 runs (145 atoms): 165 to 799 s each on 16 vCPUs (AMD EPYC 9755).", "r²SCAN+rVV10 spin–orbit single point in our DFT code (144 atoms): 12 s on one H200.", "r²SCAN+rVV10 spin–orbit single point with a search for a lower electronic state in our DFT code, 5 runs (145 atoms): 14 to 63 s each on one H100."]}